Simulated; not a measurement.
{"formula": "Ca2MnPd3Sb4", "space_group": "P-4m2", "property": "magnetic moments under pressure", "method": {"name": "r²SCAN, from cells of slightly less and more volume with the shape and atoms relaxed, at 0 K", "program": "dft", "known_error": "In our tests of r²SCAN on three strongly magnetic metals, the net moment's fall with pressure was within 12% of the measured one in two of them, but three times too small in YFe₂, and in 29 crystals whose d ln m/d ln V was 1 or more, another meta-GGA found no magnetic order in half, and typically differed by a factor of two in the rest."}, "notes": ["The values leave out spin–orbit coupling.", "The remaining notes are on the crystal's structure and ground state.", "r²SCAN can give a metal moments that are too large, or that the real one lacks, and can choose the wrong order."], "values": {"log_moment_slope_with_log_volume": 0.35, "hydrostatic_bulk_modulus_GPa": 78.1}, "structure": {"cell": {"a": 4.445, "c": 11.522}, "sites": [["Ca", "2g", 0, 0.5, 0.2436], ["Mn", "1a", 0, 0, 0], ["Pd", "1b", 0.5, 0.5, 0], ["Pd", "2g", 0, 0.5, 0.6356], ["Sb", "1c", 0.5, 0.5, 0.5], ["Sb", "1d", 0, 0, 0.5], ["Sb", "2g", 0, 0.5, 0.8629]], "relaxed_in": "r²SCAN", "starting_structure": "a calculated one from the Alexandria database"}, "ground_state": {"method": "r²SCAN", "program": "dft", "energy_above_hull_meV_per_atom": 48, "magnetic_order": "ferromagnetic"}, "notes_on_the_results": {"notes": ["With 2% less and more volume (steps of 0.02 in ln V), and the shape and atoms relaxed, in the same magnetic order, the pressure changes by +1.63 and −1.49 GPa, which is a bulk modulus of 78.1 GPa. Each 1% of volume changes a by 0.42% and c by 0.15%.", "The integral of the spin density's size, which is 0.49 μB per atom, changes by −0.72% when squeezed and by +0.68% when stretched, so d ln m/d ln V is 0.35. The net moment changes by −0.012 and +0.019 μB per formula unit."]}, "run_times": {"this_property": ["r²SCAN relaxation in a fixed cell, 7 runs (10 atoms, 384 k-points, spin-polarised): from 21 s (1 step) to 68 s (3 steps) on 16 vCPUs (Intel Xeon), summing to 5.0 min."]}}